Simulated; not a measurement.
{"formula": "AlPaGeO6", "space_group": "P-31c", "property": "effective masses", "method": {"name": "r²SCAN without spin–orbit coupling or phonons, as the bare bands' conductivity masses, averaged over each edge's carriers at 300 K", "program": "The DFT code and BoltzTraP2 26.3.1"}, "notes": ["A carrier's mass is the harmonic mean over directions.", "The distance to the next band is the least at one k-point, among the states within 0.1 eV of the edge.", "In reality an actinide's 5f bands are much changed by spin–orbit coupling and by correlation, which are left out, so the figures for any edge that is made of them are only a rough guide.", "Coordinates of k are in the reciprocal axes of the conventional cell.", "The remaining notes are on the crystal's structure and ground state.", "Few compounds of Pa have been made, so a missing competing phase is likelier than usual.", "Where empty 5f levels set the gap, that in r²SCAN can be far narrower than a hybrid functional's, and we haven't tested it against measurement.", "With spin–orbit coupling a gap in r²SCAN is usually too narrow, so it needn't be nearer the real one than the gap without."], "caution": "Some of these results are doubtful; see the notes after them.", "structure": {"cell": {"a": 4.904, "c": 9.528}, "sites": [["Al", "2c", "1/3", "2/3", 0.25], ["Pa", "2b", 0, 0, 0], ["Ge", "2d", "2/3", "1/3", 0.25], ["O", "12i", 0.0016, 0.3588, 0.6401]], "relaxed_in": "r²SCAN", "starting_structure": "a calculated one from the Alexandria database"}, "values": {"electron_mass_mₑ": 20, "electron_masses_by_direction_mₑ": {"in the ab plane": 20, "along c": 20}, "electron_density_of_states_mass_mₑ": 24, "effective_density_of_conduction_states_at_300_K_per_cm3": 3e+21, "conduction_bottom_at": "near k = (0.67, −0.33, 0.26)", "distance_to_the_next_conduction_band_eV": 0.0, "hole_mass_mₑ": 1.9, "hole_masses_by_direction_mₑ": {"in the ab plane": 2.1, "along c": 1.7}, "hole_density_of_states_mass_mₑ": 7.3, "effective_density_of_valence_states_at_300_K_per_cm3": 4.9e+20, "valence_top_at": "near k = (0.27, 0, 0.01)", "distance_to_the_next_valence_band_eV": 0.22}, "ground_state": {"method": "r²SCAN", "program": "dft", "energy_above_hull_meV_per_atom": 6, "magnetic_order": "none"}, "notes_on_the_results": {"notes": ["HSE06 puts the conduction bottom at Γ, so the electrons' masses may differ from these.", "With spin–orbit coupling the conduction bottom is at Γ, so the electrons' masses may differ from these."], "on_the_method": {"known_error": "We have no test on bands as narrow as its electrons', whose masses depend strongly on the functional, and whose real carriers often hop as small polarons."}}, "run_times": {"this_property": ["r²SCAN single point with band energies, 2 runs (18 atoms, 75 k-points): 9 s (bands at 2 k-points) and 13 s (bands at 44 k-points) on 4 vCPUs (AMD EPYC).", "r²SCAN single point with band energies, 4 runs (18 atoms, 75 k-points): from 11 s (bands at 266 k-points) to 18 s (bands at 320 k-points) on 16 vCPUs (AMD EPYC), summing to 59 s.", "BoltzTraP2, band interpolation and Boltzmann transport (18 atoms, 9 bands, 529 irreducible k-points): 7 s on 4 vCPUs (AMD EPYC).", "Together these used 18 vCPU-minutes."]}}